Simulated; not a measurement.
{"formula": "AgNpCl6", "space_group": "R-3", "property": "band gap", "method": {"name": "HSE06, without phonons or spin–orbit coupling", "program": "dft", "known_error": "We have no test on such magnets, and in our tests on four magnetic dioxides of actinides HSE06 missed the measured gap by 0.3 eV on average."}, "notes": ["HSE06 with spin–orbit coupling isn't set up here for magnets.", "Spin–orbit coupling, which is left out, splits a partly filled f shell, and may change this gap markedly.", "Coordinates of k are in the reciprocal axes of the conventional cell.", "The remaining notes are on the crystal's structure and ground state.", "A partly filled 5f shell has several states in r²SCAN, and a calculation can end in one that is up to 0.1 eV per atom above the lowest, with another gap and another ranking of the magnetic orders.", "The ground state's moments on neptunium are the spins alone, without the orbital moments that spin–orbit coupling brings. The real moments on neptunium, and their order, may be quite different, or they may vanish.", "r²SCAN puts the filled 5f levels of neptunium too high and the empty ones too low, so the real gap may be much wider than r²SCAN's, as it was by 1.5 to 2 eV in our tests of three dioxides.", "The ground state's two gaps alone don't show whether spin–orbit coupling has inverted the bands.", "r²SCAN+rVV10 can choose the wrong magnetic order, or give one to a crystal that really has none."], "caution": "The crystal's structure or ground state is in some doubt; see the notes after the results.", "values": {"band_gap_eV": 1.66, "gap_type": "direct", "valence_top_at": "zone-boundary point k = (0.5, 0, 0.5)", "conduction_bottom_at": "zone-boundary point k = (0.5, 0, 0.5)", "least_direct_gap_eV": 1.66, "band_gap_with_spin_orbit_eV": null}, "structure": {"cell": {"a": 6.361, "c": 17.981}, "sites": [["Ag", "3a", 0, 0, 0], ["Np", "3b", 0, 0, 0.5], ["Cl", "18f", -0.0104, 0.3172, 0.5823]], "relaxed_in": "r²SCAN+rVV10", "starting_structure": "a calculated one from the Open Quantum Materials Database"}, "ground_state": {"method": "r²SCAN+rVV10", "program": "dft", "energy_above_hull_meV_per_atom": 7, "band_gap_eV": 0.56, "band_gap_with_spin_orbit_eV": 0.35, "magnetic_order": "ferromagnetic", "kind_of_order_is_decided_in_this_method": false}, "notes_on_the_results": {"notes": ["Both edges belong to the majority spin.", "The remaining notes are on the crystal's structure and ground state.", "The magnetic order is undecided, since the lowest states are too close to rank with confidence.", "The gap depends on the order: in r²SCAN+rVV10 and on the same k-points, another state, with opposed spins and no net moment, has a gap that is 0.10 eV wider.", "A run with spin–orbit coupling can settle in several states, so it was started both afresh and from the saved density of a run without the coupling. The start from the density gives the values with the coupling, since it ended 101 meV per Np atom below the fresh start, which had no gap, or one under 0.05 eV. These starts can't rule out a still lower state. Each run that read the density was on the DFT code, and its time includes a repeat of the run that saved it."]}, "run_times": {"this_property": ["HSE06 single point with band energies, 2 runs (8 atoms, 50 k-points, bands at 3 k-points, spin-polarised): 2.4 to 10 min each on 16 vCPUs (Intel Xeon).", "PBEsol+U single point, 2 runs (8 atoms, 16 k-points, spin-polarised): 5 to 7 s each on 4 vCPUs (Intel Xeon).", "PBEsol+U search for the lowest filling of the orbitals (8 atoms, 16 k-points, spin-polarised, light settings): 4.4 min on 4 vCPUs (Intel Xeon).", "Together these used 3.7 vCPU-hours."]}}